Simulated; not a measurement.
{"formula": "AgAlS2", "space_group": "I-42d", "property": "electronic permittivity and Born charges", "method": {"name": "HSE06 perturbation theory, with the ions held, on the structure from r²SCAN", "program": "dft", "known_error": "In our tests of HSE06 on 19 crystals without moments, the electronic permittivity was typically 2% from the measured one, and at worst 35% too low."}, "notes": ["Those differ slightly, which adds to the error of any difference between the runs, and can by itself fail a check.", "The indices and the reflectance, at normal incidence, hold well below the gap and above the vibrations, and the polarisability is by Clausius and Mossotti's relation. A single permittivity is a mean over directions, and the single index and the reflectance follow from the mean electronic permittivity. The principal indices are listed lowest first, and the birefringence is their spread.", "Tensors have x along a and y in the plane of a and b, and a Born tensor is that of the atom at its site's listed position, with a row for each direction of the field.", "The structure's stability wasn't tested in HSE06.", "The remaining notes are on the crystal's structure and ground state.", "r²SCAN puts Cu's and Ag's filled d levels too high, so such a compound's gap is typically 0.6 to 1.1 eV too narrow, and can close."], "caution": "Some of these results are doubtful; see the notes after them.", "values": {"electronic_permittivity": 5.02, "refractive_index": 2.24, "principal_refractive_indices": [2.195, 2.263, 2.263], "birefringence": 0.067, "reflectance_below_the_gap": 0.147, "electronic_polarisability_Å3_per_formula_unit": 11.6, "electronic_permittivity_tensor": [[5.12, 0, 0], [0, 5.12, 0], [0, 0, 4.82]], "born_charges_e": [{"site": "Ag", "mean": 1.05, "tensor": [[1.13, -0.05, 0], [0.05, 1.13, 0], [0, 0, 0.89]]}, {"site": "Al", "mean": 2.66, "tensor": [[2.64, -0.05, 0], [0.05, 2.64, 0], [0, 0, 2.69]]}, {"site": "S", "mean": -1.85, "tensor": [[-1.73, 0, 0], [0, -2.04, 0.65], [0, 0.56, -1.79]]}]}, "measured": ["Measured: refractive index 2.3 (chalcopyrite)."], "structure": {"cell": {"a": 5.73, "c": 10.345}, "sites": [["Ag", "4a", 0, 0, 0], ["Al", "4b", 0, 0, 0.5], ["S", "8d", 0.2952, 0.25, 0.125]], "relaxed_in": "r²SCAN", "starting_structure": "a calculated one from the Open Quantum Materials Database"}, "ground_state": {"method": "r²SCAN", "program": "dft", "energy_above_hull_meV_per_atom": 0, "magnetic_order": "none"}, "notes_on_the_results": {"notes": ["The field's k-mesh was a little too coarse. So HSE06's response is corrected by two thirds of the change that r²SCAN shows from that mesh to a converged one, since HSE06's electronic permittivity changed by about that share in our tests. Uncorrected, the mean electronic permittivity is 4.91.", "The remaining notes are on the crystal's structure and ground state.", "The crystal's relaxation began in space group Cc with 8 atoms in the primitive cell, and ended within 0.03 Å of the higher symmetry of space group I-42d."]}, "run_times": {"this_property": ["HSE06 single point (8 atoms, 3×3×3 k-mesh): 13 s on 16 vCPUs (AMD EPYC).", "HSE06 DFPT permittivity and Born charges with their ground state (8 atoms, 3×3×3 k-mesh): 5.7 min on 16 vCPUs (AMD EPYC).", "r²SCAN DFPT permittivity and Born charges with their ground state (8 atoms, 3×3×3 k-mesh): 61 s on 4 vCPUs (AMD EPYC).", "r²SCAN DFPT permittivity and Born charges with their ground state (8 atoms, 100 k-points, further k-points of its own for the field's response): 32 s on 16 vCPUs (AMD EPYC).", "Together these used 1.8 vCPU-hours."]}}